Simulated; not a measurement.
{"formula": "Sr2Au3GaSn4", "space_group": "P-4m2", "property": "Bader charges", "method": {"name": "r²SCAN, with Bader's analysis of the density", "program": "our DFT code", "known_error": "In our tests on over 100 crystals, our DFT code's and VASP's mean charges of an element differed by 0.01 e in the median, and by about 0.3 e at most, in perchlorates, where our DFT code's match a calculation with all the electrons."}, "notes": ["Sites are numbered by element in the order of the structure's list, and are given only where an element's atoms differ by 0.05 e or more.", "A Bader charge is not an oxidation state: in a salt it's usually smaller, and in an alloy it also counts how the atoms share the space.", "Our own script averages the atoms' charges, and gives any maximum of the density on a bond between two like atoms of a non-metal or metalloid to those atoms.", "Electrons between the atoms, as in an electride, count as an atom's unless the density has a maximum there.", "The values leave out spin–orbit coupling.", "The remaining notes are on the crystal's structure and ground state.", "r²SCAN puts grey tin, the reference for Sn, about 0.1 eV per atom too far below white tin, the metal (against the real difference in Mehl et al., arXiv:2010.07168). So a metal's formation energy can be about 0.1 eV too high for each Sn atom, as our fit to measured intermetallics also finds, with a wide scatter. That changes its energy above the hull only where elemental Sn is a competing phase."], "values": {"mean_charges_e": {"Sr": 1.45, "Au": -1.11, "Ga": -0.08, "Sn": 0.12}, "charges_of_unlike_sites_e": {"Au1": -0.97, "Au2": -1.17, "Sn1": 0.26, "Sn2": 0.26, "Sn3": -0.01}, "mean_basin_volumes_Å3": {"Sr": 20.4, "Au": 29.0, "Ga": 21.3, "Sn": 25.5}}, "structure": {"cell": {"a": 4.64, "c": 11.667}, "sites": [["Sr", "2g", 0, 0.5, 0.2453], ["Au", "1a", 0, 0, 0], ["Au", "2g", 0, 0.5, 0.6392], ["Ga", "1b", 0.5, 0.5, 0], ["Sn", "1c", 0.5, 0.5, 0.5], ["Sn", "1d", 0, 0, 0.5], ["Sn", "2g", 0, 0.5, 0.8684]], "relaxed_in": "r²SCAN", "starting_structure": "a calculated one from the Alexandria database"}, "ground_state": {"method": "r²SCAN", "program": "our DFT code", "energy_above_hull_meV_per_atom": 7, "magnetic_order": "none"}, "run_times": {"this_property": ["Our DFT code, r²SCAN single point with Bader charges (10 atoms, 384 k-points): 43 s on 4 vCPUs (AMD EPYC)."]}}